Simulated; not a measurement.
{"formula": "Cs2LiV3F12", "space_group": "R-3", "property": "band gap", "method": {"name": "HSE06, without phonons or spin–orbit coupling", "program": "dft", "known_error": "In our tests on 44 magnetic insulators of 3d metals, HSE06 missed the measured gap, mostly an edge of absorption, by 0.7 eV on average, and was usually too wide."}, "notes": ["The least direct gap is taken within one spin.", "Excitations within a partly filled d shell can absorb light far below this gap.", "Coordinates of k are in the reciprocal axes of the conventional cell.", "The remaining notes are on the crystal's structure and ground state.", "r²SCAN+U can choose the wrong magnetic order, or give one to a crystal that really has none.", "With a U, an order of the d orbitals can distort a crystal far more than it really does."], "caution": "The crystal's structure or ground state is in some doubt; see the notes after the results.", "structure": {"cell": {"a": 7.374, "c": 17.724}, "sites": [["Cs", "6c", 0, 0, 0.3696], ["Li", "3a", 0, 0, 0], ["V", "9d", 0.5, 0, 0.5], ["F", "18f", 0.0683, 0.5283, 0.603], ["F", "18f", 0.074, 0.5419, 0.8547]], "relaxed_in": "r²SCAN+U (U = 1 eV on V)", "starting_structure": "a calculated one from the Materials Project"}, "values": {"band_gap_eV": 3.31, "gap_type": "indirect, but nearly direct", "valence_top_at": "Γ", "conduction_bottom_at": "zone-boundary point k = (0, 0, 1.5)", "least_direct_gap_eV": 3.32, "least_direct_gap_at": "zone-boundary point k = (0, 0, 1.5)", "sizes_of_the_largest_moments_within_atomic_spheres_μB": {"V": 1.51}}, "ground_state": {"method": "r²SCAN+U", "program": "dft", "energy_above_hull_meV_per_atom": 0, "band_gap_eV": 1.71, "magnetic_order": "ferromagnetic", "kind_of_order_is_decided_in_this_method": false}, "notes_on_the_results": {"notes": ["Both edges belong to the majority spin.", "The remaining notes are on the crystal's structure and ground state.", "The crystal's structure is within 0.1 Å of space group R-3m.", "The crystal's relaxation began in space group R-3m with 18 atoms in the primitive cell, and didn't keep that symmetry.", "The magnetic order is undecided, since the lowest states are too close to rank with confidence."]}, "run_times": {"this_property": ["HSE06 single point with band energies (18 atoms, 3×3×3 k-mesh, bands at 3 k-points, spin-polarised): 83 s on 16 vCPUs (Intel Xeon)."]}}